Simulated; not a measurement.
{"formula": "MnTl2SnPo4", "space_group": "I-42m", "property": "orbital make-up of the electronic states", "method": {"name": "r²SCAN+rVV10, with Löwdin's projections of the states", "program": "our DFT code", "known_error": "In our tests on 61 crystals, our DFT code and VASP agreed within 0.05 eV on a centre and 1 point on a share nine times in ten, but another choice of orbitals often changes a share by 10 to 60% of itself, and typically moves a centre by 0.1 eV, or by 0.3 for an early metal's d and 0.7 for a metal's p."}, "notes": ["Our DFT code projects the states on free atoms' orbitals, made orthogonal by Löwdin's method, and our own script averages over energy, so counts and shares are approximate.", "A shell's centre is the mean energy of the middle 80% of its filled states, over all its element's atoms, and its marks are the means around their 10% and 90% points. Its count includes its share of the bonds, so a formally empty shell has one too.", "Energies are from the valence-band top, and states are counted down to −12 eV, or −17 for Tl 6s, Tl 6p, Sn 5s, Sn 5p and Po 6p. A shell may have gaps between its marks, so its centre is a mean and needn't be a level. Weight in a distant band can pull a mark far out, and the centre too.", "The shares of the highest filled and the lowest empty state are means over any states that are degenerate with them. Those within 0.3 eV can differ, since a flatter band nearby can outweigh that state.", "The rest of the states lies in shells that aren't named, such as most elements' outer s, or in no orbital, as between the atoms. Most metals' empty p shells aren't projected on, so their neighbours' counts and shares take in part of that weight.", "These states are calculated without spin–orbit coupling, which would split Po 6p, Sn 5p and Tl 6p, and could mix or swap the make-up of the band edges.", "The remaining notes are on the crystal's structure and ground state.", "Nearly all the compounds of Po from which the hull is built are copies of like elements' compounds, so a missing competing phase is likelier than usual.", "The ground state's band edges weren't searched for again with spin–orbit coupling, so its gap with that may be too wide. The ground state's two gaps alone don't show whether spin–orbit coupling has inverted the bands.", "Without spin–orbit coupling, the gap in r²SCAN+rVV10 of a compound of Pb, Bi or Po can be far wider than the real one, as it is in PbTe and Bi₂Te₃.", "With spin–orbit coupling a gap in r²SCAN+rVV10 is usually too narrow, unless the bands are inverted, so it needn't be nearer the real one than the gap without.", "r²SCAN+rVV10 can choose the wrong magnetic order, or give one to a crystal that really has none."], "structure": {"cell": {"a": 8.683, "c": 7.166}, "sites": [["Mn", "2a", 0, 0, 0], ["Tl", "4c", 0, 0.5, 0], ["Sn", "2b", 0, 0, 0.5], ["Po", "8i", 0.1826, 0.1826, 0.2472]], "relaxed_in": "r²SCAN+rVV10", "starting_structure": "a calculated one, made by putting other elements into a structure from the Materials Project or the Crystallography Open Database, with its cell estimated from like compounds, by learned potentials and a fit to DFT's volumes"}, "values": {"filled_shells": {"Mn 3d": {"electrons_per_atom": 5.3, "centre_eV": -3.34, "lower_mark_eV": -3.8, "upper_mark_eV": -1.6}, "Tl 6s": {"electrons_per_atom": 1.9, "centre_eV": -5.17, "lower_mark_eV": -6.6, "upper_mark_eV": -1.4}, "Tl 6p": {"electrons_per_atom": 1.2, "centre_eV": -3.84, "lower_mark_eV": -12.6, "upper_mark_eV": -1.1}, "Sn 5s": {"electrons_per_atom": 1.5, "centre_eV": -7.52, "lower_mark_eV": -11.4, "upper_mark_eV": -5.3}, "Sn 5p": {"electrons_per_atom": 2.3, "centre_eV": -3.77, "lower_mark_eV": -11.7, "upper_mark_eV": -1.5}, "Po 6p": {"electrons_per_atom": 4.3, "centre_eV": -2.09, "lower_mark_eV": -4.9, "upper_mark_eV": -0.6}}, "shares_within_0.3_eV_of_the_valence_band_top_percent": {"Po 6p": 79, "Tl 6s": 11, "Mn 3d": 5, "Tl 6p": 2, "Sn 5p": 1, "the rest": 2}, "shares_within_0.3_eV_of_the_conduction_band_bottom_percent": {"Po 6p": 35, "Tl 6p": 35, "Sn 5s": 15, "Mn 3d": 3, "Sn 5p": 3, "the rest": 10}, "shares_of_the_highest_filled_state_percent": {"Po 6p": 67, "Tl 6s": 27, "Mn 3d": 5, "the rest": 2}, "shares_of_the_lowest_empty_state_percent": {"Tl 6p": 50, "Po 6p": 24, "Sn 5s": 12, "Sn 5p": 2, "Mn 3d": 2, "the rest": 10}}, "ground_state": {"method": "r²SCAN+rVV10", "program": "our DFT code", "energy_above_hull_meV_per_atom": 0, "magnetic_order": "antiferromagnetic"}, "run_times": {"this_property": ["Our DFT code, r²SCAN+rVV10 single point with density of states (16 atoms, 4×4×4 k-mesh, 392-point k-mesh for the density of states, spin-polarised): 4.0 min on 16 vCPUs (Intel Xeon)."]}}